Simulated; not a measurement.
{"formula": "YF3", "space_group": "Pnma", "property": "effective masses", "method": {"name": "r²SCAN without spin–orbit coupling or phonons, as the bare bands' conductivity masses, averaged over each edge's carriers at 300 K", "program": "The DFT code and BoltzTraP2 26.3.1"}, "notes": ["A carrier's mass is the harmonic mean over directions.", "The distance to the next band is the least at one k-point, among the states within 0.1 eV of the edge.", "Coordinates of k are in the reciprocal axes of the conventional cell.", "The remaining notes are on the crystal's structure and ground state.", "The gap of a halide in r²SCAN is typically 25 to 35% too narrow, by our tests."], "caution": "Some of these results are doubtful; see the notes after them.", "values": {"electron_mass_mₑ": 3.2, "electron_masses_by_direction_mₑ": {"along c": 1.9, "along b": 2.6, "along a": 22}, "electron_density_of_states_mass_mₑ": 6.4, "effective_density_of_conduction_states_at_300_K_per_cm3": 4.1e+20, "conduction_bottom_at": "near k = (0, 0, 0.48)", "distance_to_the_next_conduction_band_eV": 0.0, "hole_mass_mₑ": 9.6, "hole_masses_by_direction_mₑ": {"along b": 5.3, "along c": 11, "along a": 30}, "hole_density_of_states_mass_mₑ": 19, "effective_density_of_valence_states_at_300_K_per_cm3": 2.1e+21, "valence_top_at": "near k = (0, 0, 0.48)", "distance_to_the_next_valence_band_eV": 0.0}, "structure": {"cell": {"a": 6.376, "b": 6.863, "c": 4.377}, "sites": [["Y", "4c", 0.1311, 0.25, 0.062], ["F", "4c", 0.4774, 0.25, 0.9118], ["F", "8d", 0.1653, 0.5632, 0.8796]], "relaxed_in": "r²SCAN", "starting_structure": "a measured one from the Crystallography Open Database"}, "ground_state": {"method": "r²SCAN", "program": "dft", "energy_above_hull_meV_per_atom": 0, "magnetic_order": "none"}, "notes_on_the_results": {"notes": ["Two bands meet at the valence top.", "HSE06 puts the conduction bottom at Γ, so the electrons' masses may differ from these.", "HSE06 puts the valence top at Γ, so the holes' masses may differ from these."], "on_the_method": {"known_error": "We have no test on bands as narrow as its electrons' and holes', whose masses depend strongly on the functional, and whose real carriers often hop as small polarons."}}, "run_times": {"this_property": ["r²SCAN single point with band energies, 2 runs (16 atoms, 48 k-points): 5 s (bands at 2 k-points) and 13 s (bands at 60 k-points) on 4 vCPUs (Intel Xeon).", "r²SCAN single point with band energies, 4 runs (16 atoms, 48 k-points): from 11 s (bands at 320 k-points) to 18 s (bands at 274 k-points) on 16 vCPUs, summing to 57 s.", "BoltzTraP2, band interpolation and Boltzmann transport (16 atoms, 13 bands, 556 irreducible k-points): 10 s on 4 vCPUs (Intel Xeon).", "Together these used 17 vCPU-minutes."]}}